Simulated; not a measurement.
{"formula": "SrCdBi2", "space_group": "I4/mmm", "property": "relaxed structure and formation energy", "method": {"name": "r²SCAN+rVV10", "program": "dft", "known_error": "On compounds with a large volume per atom in our tests, it missed measured formation enthalpies by 0.06 eV per atom and volumes by 1.7% on average. Its competing phases and elements may have used one too. Put on one zero, their energies agreed within 0.13 meV per atom in nine of ten, but about one magnetic run in fifty ended in another state."}, "notes": ["A learned potential took the relaxation's first steps, and DFT finished it. No distortion of lower symmetry was looked for, except any that an order of spins or orbitals brings, so the crystal may be unstable against one.", "The hull is built from a list of measured and predicted phases of these elements, in the same method. Most of those were relaxed by a learned potential and then loosely by DFT, which in a few left the potential's cell as it was.", "Without spin–orbit coupling, which lowers free atoms of Tl, Pb, Bi and Po, the cohesive energy is too high.", "The states at the Fermi level are averaged over about 0.1 eV.", "A label such as Bi1 counts that element's sites, in the structure's order.", "Our list of phases has no other structure of this formula, so none was compared."], "values": {"formation_energy_eV_per_atom": -0.593, "energy_above_hull_meV_per_atom": 0, "cohesive_energy_eV_per_atom": 2.69, "band_gap_eV": 0.0, "states_at_fermi_level_per_eV_per_atom": 0.19, "unenhanced_sommerfeld_coefficient_mJ_per_K2_per_mol_of_atoms": 0.46, "density_g_per_cm3": 8.29, "volume_Å3_per_atom": 30.95, "magnetic_order": "none", "formation_energy_with_spin_orbit_eV_per_atom": -0.585, "band_gap_with_spin_orbit_eV": 0.0, "states_at_fermi_level_with_spin_orbit_per_eV_per_atom": null, "dimensions_of_bonding": 3, "is_polar": false, "nearest_neighbours_Å": {"Cd–Bi": 3.03, "Bi–Bi": 3.26, "Sr–Bi": 3.47}, "neighbours": {"Sr": "8 Bi (4 at 3.47 and 4 at 3.52 Å) and 4 Cd at 3.91 Å [distorted cuboctahedron]", "Cd": "4 Bi at 3.03 Å, 4 Cd at 3.26 Å and 4 Sr at 3.91 Å", "Bi1": "4 Bi at 3.26 Å and 4 Sr at 3.52 Å", "Bi2": "4 Cd at 3.03 Å and 4 Sr at 3.47 Å"}, "lowest_mixture_of_other_formulas": [{"formula": "SrCd2Bi2", "space_group": "P-3m1", "share_of_atoms": 0.625, "formation_energy_eV_per_atom": -0.486, "structure_is_by_analogy": true}, {"formula": "SrBi2", "space_group": "P2_1/m", "share_of_atoms": 0.375, "formation_energy_eV_per_atom": -0.726, "structure_is_by_analogy": true}], "energy_above_that_mixture_meV_per_atom": -17}, "measured": ["Measured: density 8.35 g/cm³ (SrZnBi2 type, single crystal, X-ray density, X-ray diffraction)."], "structure": {"cell": {"a": 4.614, "c": 23.257}, "sites": [["Sr", "4e", 0, 0, 0.1143], ["Cd", "4d", 0, 0.5, 0.25], ["Bi", "4c", 0, 0.5, 0], ["Bi", "4e", 0, 0, 0.3347]], "relaxed_in": "r²SCAN+rVV10", "before_relaxation": {"source": "a calculated one from the Materials Project", "space_group": "I4/mmm", "cell": {"a": 4.66, "c": 23.503}, "sites": [["Sr", "4e", 0, 0, 0.1135], ["Cd", "4d", 0, 0.5, 0.25], ["Bi", "4c", 0, 0.5, 0], ["Bi", "4e", 0, 0, 0.3341]]}}, "notes_on_the_results": {"notes": ["The values with spin–orbit coupling rest on a further run, with no atom moved. All the others leave it out. Its states at the Fermi level have no value with spin–orbit coupling, since the further runs, on their own k-points, don't agree well enough with the ground state.", "The formation energy is relative to fcc Sr (ferromagnetic in r²SCAN+rVV10, unlike the real metal; the moments lower it by about 8 meV per atom), hcp Cd and rhombohedral Bi.", "The relaxed crystal is itself among the listed phases, one from the Materials Project, and the Materials Project or the COD lists a sample in its space group.", "No moments survive from a start with parallel spins.", "It has no gap, as the valence and conduction bands overlap, by at least 0.33 eV.", "With spin–orbit coupling it has no gap, as the valence and conduction bands overlap by at least 0.09 eV. Without it there is none, as they overlap by at least 0.33 eV. The two overlaps come from different k-points, so a change in them needn't all be the coupling's."]}, "run_times": {"relaxation_and_ground_state": ["r²SCAN+rVV10 single point, 4 runs (8 atoms): from 9 s (128 k-points, light settings) to 21 s (512 k-points) on 4 vCPUs (AMD EPYC), summing to 55 s.", "r²SCAN+rVV10 relaxation (8 atoms, 144 k-points, 6 steps): 9 s on 16 vCPUs (AMD EPYC).", "r²SCAN+rVV10 single point with band energies, 4 runs (8 atoms, 243 k-points): from 6 s (bands at 55 k-points) to 13 s (bands at 294 k-points) on 16 vCPUs (AMD EPYC), summing to 38 s.", "r²SCAN+rVV10 single point with density of states (8 atoms, 147 k-points, 1,176-point k-mesh for the density of states): 11 s on 16 vCPUs (AMD EPYC).", "r²SCAN+rVV10+SOC single point with density of states (8 atoms, 147 k-points, 1,176-point k-mesh for the density of states): 63 s on 16 vCPUs (AMD EPYC).", "r²SCAN+rVV10+SOC single point with band energies (8 atoms, 147 k-points, bands at 11 k-points): 13 s on 16 vCPUs (AMD EPYC).", "Together these used 39 vCPU-minutes."]}}